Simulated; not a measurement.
{"formula": "C12H8AgN3O5", "space_group": "P-1", "property": "Bader charges", "method": {"name": "r²SCAN+rVV10, with Bader's analysis of the density", "program": "our DFT code", "known_error": "In our tests on over 100 crystals, our DFT code's and VASP's mean charges of an element differed by 0.01 e in the median, and by about 0.3 e at most, in perchlorates, where our DFT code's match a calculation with all the electrons."}, "notes": ["Sites are numbered by element in the order of the structure's list, and are given only where an element's atoms differ by 0.05 e or more.", "A Bader charge is not an oxidation state: in a salt it's usually smaller, and in an alloy it also counts how the atoms share the space.", "Our own script averages the atoms' charges, and gives any maximum of the density on a bond between two like atoms of a non-metal or metalloid to those atoms.", "The remaining notes are on the crystal's structure and ground state.", "r²SCAN+rVV10 puts Cu's and Ag's filled d levels too high, so such a compound's gap is typically 0.6 to 1.1 eV too narrow, and can close."], "structure": {"cell": {"a": 5.101, "b": 10.309, "c": 10.87, "alpha": 99.78, "beta": 99.72, "gamma": 91.99}, "sites": [["Ag", "2i", 0.1375, 0.1854, 0.4579], ["C", "2i", 0.0273, 0.4074, 0.2873], ["C", "2i", 0.0495, 0.397, 0.8105], ["C", "2i", 0.0745, 0.4866, 0.1989], ["C", "2i", 0.1614, 0.5532, 0.636], ["C", "2i", 0.2349, 0.3609, 0.7336], ["C", "2i", 0.2921, 0.4394, 0.6468], ["C", "2i", 0.3174, 0.8137, 0.9561], ["C", "2i", 0.3201, 0.2564, 0.2156], ["C", "2i", 0.3683, 0.8961, 0.8609], ["C", "2i", 0.3685, 0.3362, 0.1218], ["C", "2i", 0.4617, 0.6975, 0.9602], ["C", "2i", 0.4538, 0.1406, 0.2192], ["O", "2i", 0.1217, 0.9352, 0.3729], ["O", "2i", 0.1507, 0.8457, 0.0249], ["O", "2i", 0.2429, 0.4485, 0.1166], ["O", "2i", 0.2915, 0.7907, 0.4819], ["O", "2i", 0.4547, 0.097, 0.6087], ["N", "2i", 0.155, 0.2934, 0.2958], ["N", "2i", 0.2328, 0.0038, 0.8585], ["N", "2i", 0.3176, 0.8764, 0.4144], ["H", "2i", 0.0019, 0.337, 0.8777], ["H", "2i", 0.0926, 0.0251, 0.9137], ["H", "2i", 0.204, 0.6156, 0.57], ["H", "2i", 0.2399, 0.056, 0.7883], ["H", "2i", 0.3381, 0.2719, 0.7411], ["H", "2i", 0.4427, 0.4112, 0.5895], ["H", "2i", 0.418, 0.0801, 0.2878], ["H", "2i", 0.4271, 0.6347, 0.0269]], "relaxed_in": "r²SCAN+rVV10", "starting_structure": "a measured one from the Crystallography Open Database"}, "values": {"mean_charges_e": {"Ag": 0.71, "C": 0.29, "O": -0.82, "N": -0.55, "H": 0.19}, "charges_of_unlike_sites_e": {"C1": 0.49, "C2": 0.01, "C3": 0.45, "C4": -0.03, "C5": -0.03, "C6": -0.05, "C7": 0.97, "C8": 0.59, "C9": 0.54, "C10": 0.48, "C11": 0.03, "C12": 0.03, "O1": -0.56, "O2": -1.2, "O3": -1.18, "O4": -0.58, "O5": -0.57, "N1": -1.26, "N2": -1.28, "N3": 0.88, "H1": 0.11, "H2": 0.51, "H3": 0.09, "H4": 0.47, "H5": 0.08, "H6": 0.07, "H7": 0.11, "H8": 0.1}, "mean_basin_volumes_Å3": {"Ag": 19.4, "C": 9.1, "O": 14.5, "N": 11.3, "H": 5.1}}, "ground_state": {"method": "r²SCAN+rVV10", "program": "our DFT code", "energy_above_hull_meV_per_atom": 387, "magnetic_order": "none"}, "run_times": {"this_property": ["Our DFT code, r²SCAN+rVV10 single point with Bader charges (58 atoms, 72 k-points): 36 s on 16 vCPUs (AMD EPYC)."]}}